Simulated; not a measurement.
{"formula": "K2PtC2", "space_group": "P-3m1", "property": "lattice thermal conductivity", "of": {"temperature_K": 600}, "method": {"name": "the phonons' Boltzmann equation with three-phonon, four-phonon and isotope scattering, and wave-like tunnelling between branches, on forces from r²SCAN", "program": "The DFT code, phono3py 4.13 and FourPhonon 1.3, with our own scripts for the force constants", "known_error": "In our test of r²SCAN near 300 K on 7 crystals with such strongly damped phonons, it was typically a factor of 1.4 from the measured value, and mostly too low."}, "notes": ["The crystal is taken as perfectly ordered, and any mixing of its elements on one kind of site, as in a solid solution, would usually lower the conductivity, and greatly if their masses differ widely.", "The conductivity is a mean over directions, for the perfect lattice as it is at 0 K, whether or not that survives to this temperature.", "The force constants were fitted to the forces in 114 randomly displaced supercells, with Born charges found by perturbation theory with r²SCAN.", "The strongest bonds set the cubic forces' share, which says little of a loosely held atom.", "The carriers' medians are weighted by the heat that each mode carries, and that of the free path needn't be the product of the other two. These medians follow whichever modes still carry the heat, so more scattering can raise them.", "The carriers' speed along a direction is only its part that way, and the figures that name no direction are of the mean.", "Branches are counted from the lowest at each wavevector.", "The phonons' mesh has 2,925 wavevectors, and a listed mode's share of the heat is that of all its equivalent wavevectors together. The modes nearest Γ also stand for the longer waves that the mesh misses, so their shares, and those of the lowest frequencies, depend on the mesh. The four-phonon rates are sampled at random, so the lifetime and share of a mode that is scattered mostly that way can be far off.", "Tunnelling between branches is in the conductivity, and is left out of the shares of the heat and of the medians.", "The grains' walls are taken to scatter every phonon. The values by axis within one grain have the bulk crystal's tunnelling.", "Wavevectors q are in the reciprocal axes of the conventional cell.", "The values leave out spin–orbit coupling.", "The remaining notes are on the crystal's structure and ground state.", "In an intermetallic compound, boride, carbide or silicide of a transition metal, the gap in r²SCAN can be too wide as well as too narrow.", "With spin–orbit coupling a gap in r²SCAN is usually too narrow, so it needn't be nearer the real one than the gap without."], "caution": "Some of these results are doubtful; see the notes after them.", "values": {"conductivity_W_per_m_K": 3.8, "conductivity_by_axis_W_per_m_K": {"a": 1.1, "b": 1.1, "c": 9.1}, "isotopically_pure_conductivity_W_per_m_K": 3.8, "conductivity_in_100_nm_grains_W_per_m_K": 3.2, "conductivity_by_axis_within_one_100_nm_grain_W_per_m_K": {"a": 0.84, "b": 0.84, "c": 8.0}, "frequency_below_which_heat_is_carried_in_100_nm_grains_cm-1": {"50%": 68, "90%": 457}, "percent_of_heat_by_the_lowest_three_branches_in_100_nm_grains": 50, "lattice_thermal_diffusivity_mm2_per_s": 2.3, "isochoric_heat_capacity_MJ_per_m3_K": 1.6, "heat_carriers": {"median_free_path_nm": 11, "median_speed_km_per_s": 5.6, "median_lifetime_ps": 3.7, "percent_of_heat_capacity_that_carries_half_the_heat": 2.5}, "heat_carriers_along_the_best_direction": {"median_speed_km_per_s": 5.9, "median_lifetime_ps": 2.3, "percent_of_heat_capacity_that_carries_half_the_heat": 1.7}, "heat_carriers_along_the_worst_direction": {"median_speed_km_per_s": 1.3, "median_lifetime_ps": 6.6, "percent_of_heat_capacity_that_carries_half_the_heat": 0.57}, "frequency_below_which_heat_is_carried_cm-1": {"50%": 57, "90%": 453}, "percent_of_heat_by_frequency_cm-1": {"0 to 100": 63, "100 to 200": 14, "200 to 300": 6, "300 to 400": 4, "400 to 500": 7, "500 to 600": 2, "over 600": 4}, "percent_of_heat_by_branch": {"1": 7, "2": 38, "3": 11, "4": 4, "5": 7, "6": 1, "7 to 15": 31}, "modes_that_carry_the_most_heat": [{"branch": 2, "at": "q = (2/5, 2/15, 1/13)", "equivalent_wavevectors": 12, "frequency_cm-1": 57, "speed_km_per_s": 8.7, "lifetime_ps": 4.3, "percent_of_heat": 1.5}, {"branch": 2, "at": "q = (1/3, 1/5, 1/13)", "equivalent_wavevectors": 12, "frequency_cm-1": 57, "speed_km_per_s": 8.3, "lifetime_ps": 4.5, "percent_of_heat": 1.5}, {"branch": 2, "at": "q = (2/5, 1/15, 1/13)", "equivalent_wavevectors": 12, "frequency_cm-1": 57, "speed_km_per_s": 8.6, "lifetime_ps": 4.1, "percent_of_heat": 1.4}, {"branch": 2, "at": "q = (1/15, 0, 0)", "equivalent_wavevectors": 6, "frequency_cm-1": 8, "speed_km_per_s": 1.8, "lifetime_ps": 120, "percent_of_heat": 1.4}, {"branch": 2, "at": "q = (2/5, 1/5, 1/13)", "equivalent_wavevectors": 12, "frequency_cm-1": 57, "speed_km_per_s": 8.6, "lifetime_ps": 4.1, "percent_of_heat": 1.4}, {"branch": 2, "at": "q = (1/3, 4/15, 1/13)", "equivalent_wavevectors": 12, "frequency_cm-1": 56, "speed_km_per_s": 8.4, "lifetime_ps": 4.1, "percent_of_heat": 1.4}, {"branch": 2, "at": "q = (7/15, 1/15, 1/13)", "equivalent_wavevectors": 12, "frequency_cm-1": 57, "speed_km_per_s": 8.3, "lifetime_ps": 4.2, "percent_of_heat": 1.4}, {"branch": 3, "at": "q = (1/15, 0, 0)", "equivalent_wavevectors": 6, "frequency_cm-1": 16, "speed_km_per_s": 3.1, "lifetime_ps": 36, "percent_of_heat": 1.4}], "heat_capacity_weighted_anharmonic_linewidth_percent_of_frequency": 6.1, "that_linewidth_without_four_phonon_scattering_percent": 3.7, "cubic_forces_at_classical_thermal_displacements_percent_of_harmonic": 24, "four_phonon_percent_of_heat_carrying_phonons_scattering": 33, "tunnelling_percent_of_conductivity": 5}, "structure": {"cell": {"a": 5.131, "c": 5.202}, "sites": [["K", "2d", "1/3", "2/3", 0.2784], ["Pt", "1a", 0, 0, 0], ["C", "2c", 0, 0, 0.3783]], "relaxed_in": "r²SCAN", "starting_structure": "a calculated one from the Materials Project"}, "ground_state": {"method": "r²SCAN", "program": "dft", "energy_above_hull_meV_per_atom": 0, "magnetic_order": "none"}, "notes_on_the_results": {"notes": ["The conductivity would be 5% lower in the relaxation-time approximation.", "Our own correction for the longest sound waves, which phono3py's mesh samples poorly, gives 3% of the conductivity.", "Tunnelling isn't calculated again for the mean values with one isotope of each element and in grains, but is held at 0.20 W/(m K).", "No value is given without four-phonon scattering, since it came out over three times as high or unphysical, as can happen where a mode has almost no three-phonon decay on the mesh.", "By the fitted force constants, the lowest optical mode at Γ is 57 cm⁻¹, moving the atoms mostly along c, with 74% of its kinetic energy on K and 23% on Pt; and the lowest mode of the waves that double the cell, at M, is 26 cm⁻¹, moving the atoms mostly along c, with 88% of its kinetic energy on Pt and 11% on C. Under 40 cm⁻¹ the fit can be off by tens of cm⁻¹, and can hide a weak instability.", "At 600 K its phonons are strongly damped. Heat then also shifts their frequencies, which is left out, and can change the value by a third or more.", "A separate calculation of its harmonic spectrum, by frozen waves, found no imaginary mode at its own wavevectors."]}, "run_times": {"this_property": ["Drawing of randomly displaced supercells: 1 s on 4 vCPUs (AMD EPYC).", "r²SCAN single point, 98 runs: from 8 s (20 atoms, 16 k-points) to 37 s (30 atoms, 12 k-points) on 4 vCPUs, summing to 26 min.", "r²SCAN single point, 20 runs (30 atoms): from 7 s (16 k-points) to 20 s (36 k-points) on 16 vCPUs (AMD EPYC), summing to 4.0 min.", "r²SCAN DFPT permittivity and Born charges with their ground state (5 atoms, 180 k-points, 360-point k-mesh for the density and further k-points of its own for the field's response): 34 s on 4 vCPUs (AMD EPYC).", "phono3py and FourPhonon, phonon Boltzmann transport with three-phonon scattering and randomly sampled four-phonon processes, after a fit of force constants to given forces (5 atoms, 2,925 three-phonon q-points): 5.2 min on 16 vCPUs (Intel Xeon).", "Together these used 4.2 vCPU-hours."]}}